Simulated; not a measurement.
{"formula": "Ba2ScRuO6", "space_group": "Fm-3m", "property": "magnetic ordering temperature, exchange couplings and magnons", "method": {"name": "r²SCAN linear response, with a classical Monte Carlo", "program": "The DFT code and UppASD 6.0.2"}, "notes": ["These values belong to the calculated collinear order, which may well not be the real one, and another order would have others.", "The spins are turned slightly, with all the electrons free to relax, and the energy is mapped on E = −Σ J e·e over pairs of unit vectors, so a positive J favours parallel spins.", "The model leaves out anisotropy, which can hold a collinear order against a small gain.", "The Curie–Weiss temperature is much rougher than an ordering temperature, and can have the wrong sign where couplings compete.", "A coupling's neighbours are the number of such pairs that an atom of its first site has, on average.", "With the same couplings, quantum spins S would have mean-field and Curie–Weiss temperatures (S + 1)/S times as large as these classical ones.", "The remaining notes are on the crystal's structure and ground state.", "r²SCAN can choose the wrong magnetic order, or give one to a crystal that really has none."], "caution": "Some of these results are doubtful; see the notes after them.", "structure": {"cell": {"a": 8.138}, "sites": [["Ba", "8c", 0.25, 0.25, 0.25], ["Sc", "4a", 0, 0, 0], ["Ru", "4b", 0.5, 0.5, 0.5], ["O", "24e", 0.2587, 0, 0]], "relaxed_in": "r²SCAN", "starting_structure": "a calculated one from the Alexandria database"}, "values": {"neel_temperature_K": null, "mean_field_temperature_K": null, "curie_weiss_temperature_K": -330, "model_keeps_the_order": false, "magnon_bandwidth_meV": null, "mean_spins_with_what_they_induce_μB": {"Ru": 2.89}, "chief_couplings": [{"pair": "Ru–Ru", "distance_Å": 5.75, "neighbours": 4, "spins": "parallel", "J_meV": -10.1}, {"pair": "Ru–Ru", "distance_Å": 5.75, "neighbours": 8, "spins": "opposed", "J_meV": -6.1}, {"pair": "Ru–Ru", "distance_Å": 8.14, "neighbours": 4, "spins": "parallel", "J_meV": 0.9}, {"pair": "Ru–Ru", "distance_Å": 8.14, "neighbours": 2, "spins": "parallel", "J_meV": 0.5}, {"pair": "Ru–Ru", "distance_Å": 9.97, "neighbours": 16, "spins": "opposed", "J_meV": -0.06}, {"pair": "Ru–Ru", "distance_Å": 9.97, "neighbours": 8, "spins": "parallel", "J_meV": -0.02}]}, "ground_state": {"method": "r²SCAN", "program": "dft", "energy_above_hull_meV_per_atom": 0, "magnetic_order": "antiferromagnetic"}, "notes_on_the_results": {"notes": ["In this calculation it is an insulator. The moment on O (0.14 μB) counts as induced, and not as a spin. Induced moments are by Hirshfeld's partitioning.", "All of one atom's couplings add up to: Ru +13.4 meV. In such a sum each counts as positive where it favours this order. The model fades them out between 7 and 14 Å, and each sum is of the faded ones, though the chief couplings are given whole. Pairs that the crystal's symmetry relates have different couplings in this order, which no Heisenberg model on a rigid lattice would give. The couplings are therefore averaged, and then add up to: Ru +34.6 meV. In the model, parallel spins lie 60 meV per spin above this order, with the structure held.", "In the model this order is stable against every small turn, so no spiral, canting or other order lies lower. That is for the averaged couplings. With those that were calculated, a small turn lowers this order's energy markedly, so a canted state or another order may lie lower.", "In a classical Monte Carlo (UppASD) it orders at 62 K, against 134 K in mean field. Couplings that oppose this order cancel 46% of those that favour it. The Monte Carlo's figure is sensitive to errors in that share.", "Magnons, by UppASD's linear spin-wave theory without anisotropy: their band is 44 meV wide, and long waves travel at 27 km/s in the fastest direction. The long waves' speed in the slowest direction couldn't be settled.", "Since the couplings that were calculated leave this order far from stable, neither its ordering temperatures nor its magnons count as values.", "The response is on a k-mesh of 108 points, with a smearing of 0.05 eV.", "The remaining notes are on the crystal's structure and ground state.", "Without a U, the gap in r²SCAN of a compound with moments on an open d shell can be several times too narrow.", "The ground state leaves out spin–orbit coupling, which is strong on Ru, and can change or remove the moments, and with them the order and any gap."]}, "run_times": {"this_property": ["r²SCAN single point (20 atoms, 64 k-points, spin-polarised, light settings): 14 s on 4 vCPUs (AMD EPYC).", "r²SCAN single point with exchange couplings (20 atoms, 108 k-points, spin-polarised): 3.2 min on 16 vCPUs (Intel Xeon).", "UppASD, classical Heisenberg Monte Carlo temperature scan with the model's ground state and spin waves (2 spins and 78 couplings per cell, supercells of some thousands of spins): 83 s on 2 vCPUs (AMD EPYC).", "Together these used 55 vCPU-minutes."]}}